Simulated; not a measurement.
{"formula": "CaScTiPt2", "space_group": "I-4m2", "property": "orbital make-up of the electronic states", "method": {"name": "r²SCAN, with Löwdin's projections of the states", "program": "our DFT code", "known_error": "In our tests on 61 crystals, our DFT code and VASP agreed within 0.05 eV on a centre and 1 point on a share nine times in ten, but another choice of orbitals often changes a share by 10 to 60% of itself, and typically moves a centre by 0.1 eV, or by 0.3 for an early metal's d and 0.7 for a metal's p."}, "notes": ["Our DFT code projects the states on free atoms' orbitals, made orthogonal by Löwdin's method, and our own script averages over energy, so counts and shares are approximate.", "A shell's centre is the mean energy of the middle 80% of its filled states, over all its element's atoms, and its marks are the means around their 10% and 90% points. Its count includes its share of the bonds, so a formally empty shell has one too.", "Energies are from the Fermi level, and states are counted down to −12 eV, or −17 for Sc 3d and Ti 3d. A shell may have gaps between its marks, so its centre is a mean and needn't be a level. Weight in a distant band can pull a mark far out, and the centre too.", "Densities of states are of both spins, and are converged to about 5%, except beside narrow peaks and in dips. Those at the Fermi level are averaged over about 0.1 eV, so beside a steep edge they take in its tail.", "The rest of the states lies in shells that aren't named, such as most elements' outer s, or in no orbital, as between the atoms. Most metals' empty p shells aren't projected on, so their neighbours' counts and shares take in part of that weight.", "The empty d shell of Ca is projected on for the shares, and not for the counts.", "The d shells of Ca and Sc are wide enough to take in part of the neighbours' states, so their weight in the filled states and at the Fermi level can be too high.", "These states are calculated without spin–orbit coupling, which would split Pt 5d."], "structure": {"cell": {"a": 4.407, "c": 10.919}, "sites": [["Ca", "2a", 0, 0, 0], ["Sc", "2c", 0, 0.5, 0.25], ["Ti", "2d", 0, 0.5, 0.75], ["Pt", "4e", 0, 0, 0.3799]], "relaxed_in": "r²SCAN", "starting_structure": "a calculated one from the Alexandria database"}, "values": {"filled_shells": {"Sc 3d": {"electrons_per_atom": 1.9, "centre_eV": -2.44, "lower_mark_eV": -4.6, "upper_mark_eV": -0.2}, "Ti 3d": {"electrons_per_atom": 2.9, "centre_eV": -1.91, "lower_mark_eV": -4.4, "upper_mark_eV": -0.1}, "Pt 5d": {"electrons_per_atom": 9.0, "centre_eV": -3.99, "lower_mark_eV": -4.8, "upper_mark_eV": -3.0}}, "states_at_the_fermi_level_per_eV_per_atom": 0.88, "mean_states_per_eV_per_atom_in_ranges_from_the_fermi_level": {"−1.5 to 0 eV": 0.55, "−0.3 to 0 eV": 0.9, "0 to 0.3 eV": 0.63, "0 to 1.5 eV": 0.96}, "shares_at_the_fermi_level_percent": {"Ti 3d": 43, "Sc 3d": 17, "Ca 3d": 10, "Pt 5d": 6, "the rest": 24}, "states_at_the_fermi_level_per_eV_per_atom_of_its_element": {"Ca 3d": 0.44, "Sc 3d": 0.77, "Ti 3d": 1.88, "Pt 5d": 0.13}}, "ground_state": {"method": "r²SCAN", "program": "our DFT code", "energy_above_hull_meV_per_atom": 57, "magnetic_order": "none"}, "notes_on_the_results": {"notes": ["Within 1.5 eV of the Fermi level the density of states, per eV and atom and averaged over about 0.1 eV, is highest (1.78) at the upper end of that range. Within 1.5 eV of the Fermi level it is lowest (0.28) at −1.00 eV."]}, "run_times": {"this_property": ["Our DFT code, r²SCAN single point with density of states, 2 runs (5 atoms, 9×9×9 k-mesh, 16×16×16 k-mesh for the density of states): 57 to 58 s each on 4 vCPUs (AMD EPYC).", "Of these, the runs added for the analysis of the shells (methods run: r²SCAN) used 3.9 vCPU-minutes.", "Of these, the runs added for the analysis of the Fermi level (methods run: r²SCAN) used 3.8 vCPU-minutes.", "A calculation may also rest on runs that weren't added for it."]}}